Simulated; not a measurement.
{"formula": "CoTi5N6", "space_group": "C2/m", "property": "Bader charges", "method": {"name": "r²SCAN, with Bader's analysis of the density", "program": "our DFT code", "known_error": "In our tests on over 100 crystals, our DFT code's and VASP's mean charges of an element differed by 0.01 e in the median, and by about 0.3 e at most, in perchlorates, where our DFT code's match a calculation with all the electrons."}, "notes": ["A Bader charge is not an oxidation state: in a salt it's usually smaller, and in an alloy it also counts how the atoms share the space.", "Our own script averages the atoms' charges, and gives any maximum of the density on a bond between two like atoms of a non-metal or metalloid to those atoms.", "Electrons between the atoms, as in an electride, count as an atom's unless the density has a maximum there.", "The remaining notes are on the crystal's structure and ground state.", "r²SCAN can give a metal moments that are too large, or that the real one lacks, and can choose the wrong order.", "r²SCAN puts the magnetic metals Cr, Fe and Co too low in energy beside many of their compounds, so this crystal's energy above the hull may be too high."], "caution": "The crystal's structure or ground state is in some doubt; see the notes after the results.", "structure": {"cell": {"a": 5.174, "b": 8.982, "c": 5.164, "beta": 109.46}, "sites": [["Co", "2a", 0, 0, 0], ["Ti", "2d", 0, 0.5, 0.5], ["Ti", "4g", 0, 0.3352, 0], ["Ti", "4h", 0, 0.1598, 0.5], ["N", "4i", 0.2556, 0, 0.7488], ["N", "8j", 0.2441, 0.3291, 0.7441]], "relaxed_in": "r²SCAN", "starting_structure": "a calculated one from the Alexandria database"}, "values": {"mean_charges_e": {"Co": 1.0, "Ti": 1.91, "N": -1.75}, "mean_basin_volumes_Å3": {"Co": 8.8, "Ti": 7.5, "N": 11.1}}, "ground_state": {"method": "r²SCAN", "program": "our DFT code", "energy_above_hull_meV_per_atom": 46, "magnetic_order": "antiferromagnetic", "kind_of_order_is_decided_in_this_method": false}, "notes_on_the_results": {"notes": ["The remaining notes are on the crystal's structure and ground state.", "The magnetic order is undecided, since the lowest states are too close to rank with confidence."]}, "run_times": {"this_property": ["Our DFT code, r²SCAN single point with Bader charges (24 atoms, 450 k-points, spin-polarised): 59 s on 16 vCPUs (AMD EPYC)."]}}